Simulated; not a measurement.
{"material": "amorphous ZnSnO₃", "defect": "interstitial Li", "method": "These results are calculated by density functional theory, in the hybrid HSE06 unless a key names another functional. The film is modelled by 6 periodic cells, with no surface, which were chosen from 8 for a low energy and a wide gap. First the learned potential PET-MAD-S 1.6 quenched them from the melt at about 60 K/ps, with springs to keep hot anions from pairing. r²SCAN then aged each by keeping whichever of over 100 local disturbances lowered it, and r²SCAN+rVV10 relaxed it to zero stress. Plain r²SCAN then relaxed its atoms once more. Each site is a random hollow of a cell. The film only relaxes about the defect, and isn't melted or annealed with it, so an impurity that was there during growth may be bonded otherwise. The search can move the defect by a bond or more, and to another place at each charge. Our plane-wave PAW DFT code relaxed each charge at fixed volume and spin, first in r²SCAN (500 eV) from distorted starts and from the neighbouring charges' structures, and then in HSE06 (450 eV) from the best of those, at the k-point (¼, ¼, ¼), with Γ too for the band edges. Spin–orbit coupling and zero-point motion are left out. Charged cells have Kumagai and Oba's correction, and vertical levels that of Gake et al., both in our own code, with the film's dielectric constants from perturbation theory in r²SCAN, at Γ in one to three of its cells.", "known_error": "In our tests, mostly on vacancies, H and main-group guests in oxides and nitrides, a site's thermodynamic level in HSE06 moved by 0.05 eV in VASP at the same structures (root mean square), by 0.2 in a cell four times as large, and by 0.2 with 60% more starts, which moved a mean of six sites by 0.1. Most hardly moved, and a few by 1 eV or more. Those starts moved HSE06's vertical levels by 0.4 eV, and formation energies in both HSE06 and r²SCAN by 0.2, apart from two sites in Si₃N₄. Where we compared them, HSE06's gaps of such cells lay from about 1.5 eV under measured ones (SiO₂ and AlN) to about 1 over (Nb₂O₅), so whether a level near an edge is in a real film's gap isn't settled.", "check_against_measurements": "In HSE06, eleven vertical levels in amorphous oxides were 0.9 eV from measured absorption, photoemission and detrapping energies (root mean square), which misses our bar of 0.6, though an absorption also has the attraction that these leave out. The error in a change was 1.2 eV, against 2.1 for predicting none. HSE06's thermodynamic levels in two silicate glasses failed against redox potentials in melts: under 80% of pairs were in order, and changes were worse than predicting none. A melt compensates each charge and these cells don't, and the errors follow the defect's charge, by about 1 eV for each unit.", "definitions": "A level is the Fermi level at which two relaxed charges are equal in energy, whatever barrier lies between them. A vertical level keeps the atoms of its first charge, and has no attraction between electron and hole. Each method's edges are its own highest filled and lowest empty levels of the same cell with nothing added. They can be tail states, and they and the film's own traps can lie on the miscoordinated atoms that a fast quench leaves. U is the level at which a charge gains an electron less that at which it loses one. It is given only at sites where every carrier is on or beside the defect, and the spin on the Li changes in both steps with no bond between anions made or broken, so its mean needn't be the difference of the mean levels. A carrier counts as spread if under about half of it lies in a sphere of 15 atoms' volume. So small a cell can't hold a shallow, hydrogen-like state. A state with no unpaired electron is spin-restricted. Each method has its own state of each charge, which is the lowest that it found, except that one with a spread carrier has to be 0.7 eV lower to count, and one with a carrier trapped elsewhere 0.5 eV. Charges that weren't tried can be lower, as the film itself can trap further carriers. A bond is any contact within 0.45 Å of the covalent radii's sum that no third atom bridges at over 80°. Formation energies have the Fermi level at the method's own valence edge, and exchange atoms with bcc Li. They leave out what the glass itself gained, where undoing the defect shows a gain. If the Li held all the change, its formal valence would be the charge.", "charges_tried": ["+1", "0"], "sites": 6, "levels": [{"charges": "+1/0", "above_valence_edge_in_hse06_ev": null, "below_conduction_edge_in_hse06_ev": null, "above_valence_edge_by_site_in_hse06_ev": [null, null, null, null, null, null], "notes_on_hse06": ["At all 6 sites there is no value, as a carrier is spread over the cell at charge 0."]}], "states_in_hse06": [{"charge": "+1", "sites_where_it_is_the_lowest_of_the_charges_tried_somewhere_in_the_gap": 6, "sites_by_unpaired_electrons": {"0": 6}, "bonds_of_the_added_Li": {"O": {"mean_number": 3.8, "mean_length_angstrom": 2.02}, "Zn": {"mean_number": 0.3, "mean_length_angstrom": 2.69}}, "formation_energy_in_r2scan_ev": {"mean": -3.7, "standard_deviation": 0.33, "sites": 6}}, {"charge": "0", "sites_by_where_its_carriers_lie": {"some spread over the cell": 6}, "sites_where_it_is_the_lowest_of_the_charges_tried_somewhere_in_the_gap": 0}], "film": {"cells": 6, "atoms_in_a_cell": {"O": 63, "Sn": 21, "Zn": 21}, "atoms_of_all_its_cells_by_number_of_bonds_in_r2scan": {"O": {"2": 3, "3": 251, "4": 124}, "Sn": {"4": 1, "5": 35, "6": 90}, "Zn": {"3": 5, "4": 87, "5": 31, "6": 3}}, "density_in_r2scan_rvv10_g_per_cm3": 6.31, "static_dielectric_constant_in_r2scan": 15.21, "electronic_dielectric_constant_in_r2scan": 4.31, "gap_in_hse06_ev": 2.5, "gap_in_r2scan_ev": 1.29, "cells_found_to_trap_one_hole_stably_with_nothing_added_in_hse06": "6 of 6", "level_of_that_hole_above_valence_edge_in_hse06_ev": {"mean": 0.72, "standard_deviation": 0.16, "sites": 6}, "cells_found_to_trap_one_electron_stably_with_nothing_added_in_hse06": "0 of 6"}, "run_times": ["a batch of r²SCAN relaxations in our DFT code, 41 runs (105 to 106 atoms): 14 to 756 s each on 16 vCPUs (AMD EPYC).", "a batch of r²SCAN single points in our DFT code, 6 runs (105 atoms): 11 to 14 s each on 16 vCPUs (AMD EPYC).", "a batch of HSE06 relaxations in our DFT code, 26 runs (105 to 106 atoms): 72 to 921 s each on 16 vCPUs (AMD EPYC).", "a batch of HSE06 single points in our DFT code, 6 runs (105 atoms): 33 to 40 s each on 16 vCPUs (AMD EPYC)."]}